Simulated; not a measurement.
{"formula": "YbRh3B2", "space_group": "P6/mmm", "property": "magnetic moments under pressure", "method": {"name": "r²SCAN, from cells of slightly less and more volume with the shape and atoms relaxed, at 0 K", "program": "dft", "known_error": "In our tests of r²SCAN on three strongly magnetic metals, the net moment's fall with pressure was within 12% of the measured one in two of them, but three times too small in YFe₂, and in 29 crystals whose d ln m/d ln V was 1 or more, another meta-GGA found no magnetic order in half, and typically differed by a factor of two in the rest."}, "notes": ["The values leave out spin–orbit coupling.", "The remaining notes are on the crystal's structure and ground state.", "r²SCAN binds trivalent Yb too weakly, by about 0.6 eV for each Yb atom beyond its usual error, and divalent YbCl₂ by 0.4, in our tests against measurement. It also puts Yb's filled 4f levels too high, which narrows the gap of a compound of divalent Yb or closes it."], "caution": "The crystal's structure or ground state is in some doubt; see the notes after the results.", "structure": {"cell": {"a": 5.532, "c": 2.936}, "sites": [["Yb", "1a", 0, 0, 0], ["Rh", "3g", 0.5, 0, 0.5], ["B", "2c", "1/3", "2/3", 0]], "relaxed_in": "r²SCAN", "starting_structure": "a calculated one from the Materials Project"}, "values": {"log_moment_slope_with_log_volume": null, "hydrostatic_bulk_modulus_GPa": 215}, "ground_state": {"method": "r²SCAN", "program": "dft", "energy_above_hull_meV_per_atom": 0, "magnetic_order": "antiferromagnetic", "kind_of_order_is_decided_in_this_method": false}, "notes_on_the_results": {"notes": ["With 2% less and more volume (steps of 0.02 in ln V), and the shape and atoms relaxed, in the same magnetic order, the pressure changes by +4.49 and −4.10 GPa, which is a bulk modulus of 215 GPa. Each 1% of volume changes a by 0.35% and c by 0.31%.", "The moments are too weak for a slope, at 0.043 μB per atom. From the squeezed cell to the stretched one, the integral of the spin density's size is 0.042, 0.043 and 0.043 μB per atom.", "The remaining notes are on the crystal's structure and ground state.", "The magnetic order is undecided, since the lowest states are too close to rank with confidence. DFT often gives a metal weak moments that the real one lacks, so this one's may not be real.", "Spin–orbit coupling takes the ground state's density of states at the Fermi level from 0.65 to 1.09 per eV per atom. So large a change may come from a sharp peak, and is then unreliable."]}, "run_times": {"this_property": ["r²SCAN relaxation in a fixed cell, 7 runs (12 atoms, 9×9×9 k-mesh, spin-polarised, 1 step): 52 to 87 s each on 16 vCPUs (AMD EPYC), summing to 7.8 min."]}}